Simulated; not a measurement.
{"formula": "La2IrCuGe4", "space_group": "Amm2", "property": "orbital make-up of the electronic states", "method": {"name": "r²SCAN, with Löwdin's projections of the states", "program": "our DFT code", "known_error": "In our tests on 61 crystals, our DFT code and VASP agreed within 0.05 eV on a centre and 1 point on a share nine times in ten, but another choice of orbitals often changes a share by 10 to 60% of itself, and typically moves a centre by 0.1 eV, or by 0.3 for an early metal's d and 0.7 for a metal's p."}, "notes": ["Our DFT code projects the states on free atoms' orbitals, made orthogonal by Löwdin's method, and our own script averages over energy, so counts and shares are approximate.", "A shell's centre is the mean energy of the middle 80% of its filled states, over all its element's atoms, and its marks are the means around their 10% and 90% points. Its count includes its share of the bonds, so a formally empty shell has one too.", "Energies are from the Fermi level, and states are counted down to −12 eV, or −17 for La 5d, Ge 4s and Ge 4p. A shell may have gaps between its marks, so its centre is a mean and needn't be a level. Weight in a distant band can pull a mark far out, and the centre too.", "Densities of states are of both spins, and are converged to about 5%, except beside narrow peaks and in dips. Those at the Fermi level are averaged over about 0.1 eV, so beside a steep edge they take in its tail.", "The rest of the states lies in shells that aren't named, such as most elements' outer s, or in no orbital, as between the atoms. Most metals' empty p shells aren't projected on, so their neighbours' counts and shares take in part of that weight.", "The d shell of La is wide enough to take in part of the neighbours' states, so its weight in the filled states and at the Fermi level can be too high.", "The f shell of La is empty in the free atom, so its count is mixed in from other states, and its weight in the filled states and at the Fermi level depends much on the projection.", "These states are calculated without spin–orbit coupling, which would split Ir 5d."], "structure": {"cell": {"a": 4.355, "b": 4.397, "c": 17.156}, "sites": [["La", "2a", 0, 0, 0], ["La", "2b", 0.5, 0, 0.219], ["Ir", "2a", 0, 0, 0.7946], ["Cu", "2b", 0.5, 0, 0.4369], ["Ge", "2a", 0, 0, 0.3637], ["Ge", "2a", 0, 0, 0.6534], ["Ge", "2b", 0.5, 0, 0.5752], ["Ge", "2b", 0.5, 0, 0.8639]], "relaxed_in": "r²SCAN", "starting_structure": "a calculated one from the Open Quantum Materials Database"}, "values": {"filled_shells": {"La 5d": {"electrons_per_atom": 2.2, "centre_eV": -2.57, "lower_mark_eV": -8.4, "upper_mark_eV": -0.4}, "La 4f": {"electrons_per_atom": 0.2, "centre_eV": -1.74, "lower_mark_eV": -5.5, "upper_mark_eV": -0.2}, "Ir 5d": {"electrons_per_atom": 8.0, "centre_eV": -2.98, "lower_mark_eV": -5.3, "upper_mark_eV": -1.1}, "Cu 3d": {"electrons_per_atom": 9.7, "centre_eV": -3.51, "lower_mark_eV": -4.3, "upper_mark_eV": -2.5}, "Ge 4s": {"electrons_per_atom": 1.4, "centre_eV": -8.76, "lower_mark_eV": -10.6, "upper_mark_eV": -3.5}, "Ge 4p": {"electrons_per_atom": 2.8, "centre_eV": -3.11, "lower_mark_eV": -6.9, "upper_mark_eV": -0.7}}, "states_at_the_fermi_level_per_eV_per_atom": 0.33, "mean_states_per_eV_per_atom_in_ranges_from_the_fermi_level": {"−1.5 to 0 eV": 0.57, "−0.3 to 0 eV": 0.41, "0 to 0.3 eV": 0.3, "0 to 1.5 eV": 0.34}, "shares_at_the_fermi_level_percent": {"Ge 4p": 36, "La 5d": 28, "Ir 5d": 13, "La 4f": 6, "Ge 4s": 6, "Cu 3d": 4, "the rest": 6}, "states_at_the_fermi_level_per_eV_per_atom_of_its_element": {"La 5d": 0.37, "La 4f": 0.078, "Ir 5d": 0.35, "Cu 3d": 0.12, "Ge 4s": 0.038, "Ge 4p": 0.24}}, "ground_state": {"method": "r²SCAN", "program": "our DFT code", "energy_above_hull_meV_per_atom": 1, "magnetic_order": "none"}, "notes_on_the_results": {"notes": ["Within 1.5 eV of the Fermi level the density of states, per eV and atom and averaged over about 0.1 eV, is highest (0.73) at −1.00 eV. Within 1.5 eV of the Fermi level it is lowest (0.28) at +0.95 eV."]}, "run_times": {"this_property": ["Our DFT code, r²SCAN single point with density of states (8 atoms, 8×8×8 k-mesh, 3,840-point k-mesh for the density of states): 73 s on 16 vCPUs (AMD EPYC)."]}}